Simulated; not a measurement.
{"formula": "YbAgGe", "space_group": "P-62m", "property": "relaxed structure and ground state", "method": {"name": "r²SCAN+D3", "program": "dft", "in_general": "The crystal is relaxed with density functional theory in a plane-wave PAW code, using r²SCAN+D3, with spin. That is r²SCAN, a meta-GGA functional, with the D3(BJ) correction for dispersion forces. DFT starts from a learned potential's guess (PET-MAD or PET-OMat) where that lies near the starting structure, and from the starting structure too where the guess goes far. A few collinear magnetic orders are tried wherever a moment survives, and the relaxation keeps the starting symmetry unless such an order lowers it. All this is at 0 K, for perfectly ordered crystals, without zero-point energy, spin–orbit coupling or a Hubbard U. D3 adds an attraction between pairs of atoms, whose strength goes by their elements and their numbers of neighbours. It is used with Becke–Johnson damping and without its three-body term. D4 has one, but its pair terms differ too, since they depend on charges and have other fitted numbers. In the binding between layers, chains or molecules, that difference outweighed the triples in about half of 38 crystals that we compared. For some elements the pairs' strength can change abruptly with the number of neighbours, which put steps of up to 75 meV per atom in the energies of their measured crystals as we scaled the cells. Such steps turned up with Cr, Mn, Fe, Co, Ni, Ge, Mo, Tc, Ru, Pd, In, Sn, W, Re, Tl and Pb, though seldom with some of them.", "caveats": ["r²SCAN binds trivalent Yb too weakly, by about 0.6 eV for each Yb atom beyond its usual error, and divalent YbCl₂ by 0.4, in our tests against measurement. It also puts Yb's filled 4f levels too high, which narrows the gap of a compound of divalent Yb or closes it."]}, "notes": ["r²SCAN binds trivalent Yb too weakly, by about 0.6 eV for each Yb atom beyond its usual error, and divalent YbCl₂ by 0.4, in our tests against measurement. It also puts Yb's filled 4f levels too high, which narrows the gap of a compound of divalent Yb or closes it.", "The dispersion term of r²SCAN+D3 can change abruptly with an atom's number of neighbours. As we scaled measured crystals' cells, this put steps of up to 5 meV per atom in the energies of some with Ge. We didn't check this crystal or its elements' references for such a step. One could make its cell and energy wrong."], "caution": "Some of these results are doubtful; see the notes after them.", "values": {"volume_Å3_per_atom": 20.16, "density_g_per_cm3": 9.71, "formation_energy_eV_per_atom": -0.591, "band_gap_eV": 0.0, "magnetic_order": "ferromagnetic", "net_spin_moment_μB_per_formula_unit": 0.43, "largest_atomic_spin_moment_μB": 0.37}, "structure": {"cell": {"a": 7.052, "c": 4.212}, "sites": [["Yb", "3f", 0.4218, 0, 0], ["Ag", "3g", 0.7535, 0, 0.5], ["Ge", "1a", 0, 0, 0], ["Ge", "2d", "1/3", "2/3", 0.5]], "relaxed_in": "r²SCAN+D3", "starting_structure": "a measured one from the Crystallography Open Database", "before_relaxation": {"space_group": "P-62m", "cell": {"a": 7.052, "c": 4.139}, "sites": [["Yb", "3f", 0.4184, 0, 0], ["Ag", "3g", 0.7499, 0, 0.5], ["Ge", "1a", 0, 0, 0], ["Ge", "2d", "1/3", "2/3", 0.5]]}}, "measured": ["Measured at an unlisted temperature: a = 7.052 Å and c = 4.139 Å (Zeitschrift für Kristallographie 212, 58, 1997; COD 8103393). The relaxed volume is 1.8% larger. In the measured cell, the relaxed fractional coordinates put every atom within 0.03 Å of its measured place."], "notes_on_the_results": {"notes": ["Relaxed YbAgGe: space group P-62m, 9 atoms in the primitive cell, 20.16 Å³ per atom, 9.71 g/cm³", "Neighbours: Yb has 5 Ge (1 at 2.97 and 4 at 2.98 Å), 6 Ag (2 at 3.15 and 4 at 3.34 Å) and 4 Yb at 3.65 Å. Ag has 4 Ge (2 at 2.71 and 2 at 2.73 Å), 2 Ag at 3.01 Å and 6 Yb (2 at 3.15 and 4 at 3.34 Å). Ge1 has 6 Ag at 2.73 Å and 3 Yb at 2.97 Å. Ge2 has 3 Ag at 2.71 Å and 6 Yb at 2.98 Å.", "Formation energy: −0.591 eV per atom, from fcc Yb (space group Fm-3m), fcc Ag (space group Fm-3m) and Ge (space group Fd-3m).", "Magnetism: undecided, since the lowest states are too close to rank with confidence. One has opposed spins and no net moment, and the results here are for another, which is ferromagnetic, with a net moment of 0.43 μB per formula unit (μ₀M = 0.083 T). The moments within atomic spheres, whose radii are about 0.4 of each atom's shortest bond and so grow with it, are Yb 0.37 μB. DFT often gives a metal weak moments that the real one lacks, so these may not be real.", "This is the lowest state found from seven collinear starts. On the structure relaxed from parallel spins, rougher runs with fewer k-points give the states these energies in meV per Yb, by the share of Yb–Yb pairs that are opposed: parallel, 0; 2/3 at 3.65 Å, none at 4.21 Å and none at 5.15 Å, +1.3; no moments, +1.5; 2/3 at 3.65 Å, all at 4.21 Å and 2/3 at 5.15 Å, +2.4. With the full k-points, and relaxed only where that promised a gain, the best other state lies 0.8 meV per Yb higher. The list leaves out further states, from +2.7 up.", "Band gap (r²SCAN+D3): none, so it is a metal. The density of states at the Fermi level, averaged over about 0.1 eV, is 1.72 per eV per atom. Its spin polarisation is 72%, in favour of the minority spin."]}, "run_times": {"this_calculation": ["r²SCAN+D3 single point, 10 runs: from 16 s (9 atoms, 225 k-points, light settings) to 7.3 min (9 atoms, 576 k-points, spin-polarised) on 4 vCPUs, summing to 30 min.", "r²SCAN+D3 single point, 4 runs (spin-polarised, light settings): from 2.4 min (18 atoms, 162 k-points) to 4.7 min (18 atoms, 180 k-points) on 16 vCPUs, summing to 16 min.", "r²SCAN+D3 single point (18 atoms, 288 k-points, spin-polarised): 16 min on 32 vCPUs (Intel Xeon).", "r²SCAN+D3 relaxation (9 atoms, 225 k-points, spin-polarised, 8 steps): 3.1 min on 16 vCPUs (Intel Xeon).", "r²SCAN+D3 single point, with its SCF unconverged (18 atoms, 288 k-points, spin-polarised): 4.8 min on 16 vCPUs (AMD EPYC).", "r²SCAN+D3 single point with band energies (9 atoms, 576 k-points, bands at 134 k-points, spin-polarised): 2.4 min on 16 vCPUs (Intel Xeon).", "s-dftd3, D3 dispersion energies at several volumes (9 atoms): 1 s on 4 vCPUs (Intel Xeon).", "Together these used 17 vCPU-hours."]}}